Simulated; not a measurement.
{"title": "Ligand exchange on a hydrogen-ended face, on Ge(111), with one H on each top Ge atom: Ti(NMe₂)₄ binds at Ge–H and loses NMe₂ as HNMe₂", "sort": "ligand exchange on a hydrogen-ended face", "process": "Steps of this sort occur in a precursor's half-cycle of atomic layer deposition. These molecules and this surface are one of many combinations that were calculated for comparison, and need not be a working process.", "equation": "Ge–H* + Ti(NMe₂)₄ → Ge–Ti(NMe₂)₃* + HNMe₂", "notation": "A star marks what is bound to the surface. NMe₂ is dimethylamido.", "surface": "Ge(111), with one H on each top Ge atom", "molecules": ["Ti(NMe₂)₄, tetrakis(dimethylamido)titanium (TDMAT)", "HNMe₂, dimethylamine"], "series": [{"series": "on several surfaces: Ti(NMe₂)₄ binds at X–H and loses NMe₂ as HNMe₂", "what_changes": "the surface", "here": "Ge(111), with one H on each top Ge atom"}, {"series": "on Ge(111), with one H on each top Ge atom: M(NMe₂)₄ binds at Ge–H and loses NMe₂ as HNMe₂", "what_changes": "the central atom M", "here": "Ti"}, {"series": "on Ge(111), with one H on each top Ge atom: TiL₄ binds at Ge–H and loses L as HL", "what_changes": "the ligand L", "here": "NMe₂"}], "method": {"slab": "The slab was cut from the bulk crystal, with 3 bilayers and an H-capped back. The lowest bilayer and its H are held. The cell has r²SCAN+rVV10's own lattice constants. For this record DFT relaxed all but the 27 held atoms of the slab's 72 (Ge₅₄H₁₈), in a periodic cell of 12.00 by 12.00 Å at 120° (1.25 nm²) that is 27.5 Å high.", "dft": "Plane-wave PAW DFT in our DFT code, with a cutoff of 510 eV (around which the plane waves fade out), a 2×2 mesh of k-points shifted from Γ by 0.5 and 0.5 of a step, Gaussian smearing of 0.01 eV and a dipole correction. Each gas is one molecule in a box, at the same cutoff. Structures were converged on r²SCAN+rVV10's own forces, to 0.03 eV/Å unless a doubt says otherwise, by our optimiser, in which a learned potential only chooses the next point. Each energy is then a single point with a search for lower electronic states, magnetic ones included. The values in HSE06-D3(BJ), rev-vdW-DF2, RPBE and ωB97M-V are such single points on r²SCAN+rVV10's structures, and not those methods' own minima or saddles. RPBE has no dispersion term, so can put a state that dispersion binds, as it does a large adsorbed molecule, far too high.", "search": "Paths were searched with the potential PET-MAD (PET-MAD-S 1.6, learned from r²SCAN without spin), with D3(BJ) added. From 2 choices of reacting atoms it relaxed 240 poses with the bonds half made, tried to climb from 48 of them to saddles, and drove the bonds from 78 other starts, and found 0 paths. A second learned potential made 105 further searches for saddles and relaxed 200 poses of the adsorbed gas. A path, or another reaction altogether, may exist.", "warnings": "The optimiser's points go through the program's interface for dynamics, which can warn of a trajectory's energy whenever the search jumps to an unrelated structure. A real change of electronic state at a given structure shows against its single point, and is then listed as a doubt."}, "known_errors": ["This sort of step hasn't been checked against measurements. Where 17 of our saddles' energies from the gas were set against experiments, mostly for small molecules on silicon and metals, r²SCAN+rVV10 was off by 0.38 eV on average (70% of their mean size), and too low in 16. On the same structures the error was 0.30 eV (55%) in rev-vdW-DF2, 0.28 eV (51%) in RPBE.", "In 97 random steps of this kind, searched with one potential, a second search with twice the tries found a path more than 0.1 eV lower, or one with no barrier, in 16, where barriers averaged 0.9 eV. Three slower ones hadn't ended, and neither search can find a mechanism that wasn't among its routes.", "On our structures, mostly of non-metals, VASP's single points repeated 133 of r²SCAN+rVV10's barriers to 0.008 eV on average (1% of their mean size), and 159 reaction energies to 0.012 eV (1%). A finer k-mesh moved such values by under 0.01 eV on average (under 1%), and by 0.17 eV at most.", "Energies are electronic ones, extrapolated to no smearing, with no zero-point, thermal or entropy terms and no spin–orbit coupling. They hold for this slab and coverage, and the slab's size wasn't varied for this case."], "reacting_bonds": {"where_the_product's_search_began": "at a GeH bonded to three Ge, with that group's own hydrogen", "bonds_to_form": ["H67–N75", "Ti73–Ge49"], "bonds_to_break": ["Ge49–H67"], "bonds_free_to_break_or_stay": ["Ti73–N75"]}, "outcome": "No path for this step was found, so the barrier is unknown. One search ended thus: “The search with the potential found no path.” The product is the lowest that a separate search with the potential found, relaxed by DFT.", "values": [{"quantity": "barrier", "definition": "No path was found.", "eV": null}, {"quantity": "reaction energy", "definition": "The energy of the products apart less that of the reactants apart. It's negative where the step releases energy.", "eV": {"r²SCAN+rVV10": -0.33, "HSE06-D3(BJ)": -0.61, "rev-vdW-DF2": -0.34, "RPBE": 0.47, "ωB97M-V": -0.39}, "agreement": "The slab's 4 methods with dispersion agree on the sign, and span 0.28 eV, or 85% of r²SCAN+rVV10's value. RPBE, without dispersion, has the opposite sign to r²SCAN+rVV10."}], "states": {"about": "All of these are r²SCAN+rVV10's, unless a key names another method. An atom's number is its place in the cell, and a bonded neighbour is any atom within about 1.3 times the sum of the covalent radii, which at a saddle can be a mere contact. Stiff vibrations are the harmonic ones above 1300 cm⁻¹, of the atoms around the reacting bonds alone. Bader's charges are left out where their basins were doubtful, and on a slab with covalent bonds between like atoms, where their signs can mislead. Löwdin's are on another scale, and are too positive by the electrons that their orbitals miss, as their mean shows. A slab's gap and edges are those of the whole thin slab at its k-points, surface states and underside included, so they aren't the material's own. Those points omit Γ, so they can overstate even the slab's gap, and serve only to compare states. Where a molecule has no bound empty level, its LUMO is a state of its box. The dipole is the whole cell's, and is positive where its positive end is on top.", "in_order": [{"state": "the surface before the step", "is": "a minimum", "lengths_Å": {"Ge49–H67": 1.54}, "stiff_vibrations_per_cm": [2040], "bonded_neighbours_Å": {"Ge49": "H67 1.54, Ge43 2.44, Ge42 2.44, Ge40 2.44", "H67": "Ge49 1.54"}, "loewdin_charges_e": {"Ge49": 0.1, "H67": -0.02, "mean of all atoms": 0.03}, "gap_eV": {"r²SCAN+rVV10": 1.48, "HSE06-D3(BJ)": 1.82}, "band_edges_from_the_vacuum_eV": {"r²SCAN+rVV10": {"highest_filled": -4.68, "lowest_empty": -3.2}, "HSE06-D3(BJ)": {"highest_filled": -4.85, "lowest_empty": -3.02}}, "dipole_e_Å": 0.01}, {"state": "the arriving gas", "is": "a molecule of TiC₈H₂₄N₄", "lengths_Å": {"Ti73–N75": 1.91}, "bonded_neighbours_Å": {"Ti73": "N84 1.91, N102 1.91, N93 1.91, N75 1.91", "N75": "C76 1.44, C74 1.45, Ti73 1.91"}, "loewdin_charges_e": {"Ti73": 1.26, "N75": -0.43, "mean of all atoms": 0.04}, "homo_lumo_gap_eV": {"r²SCAN+rVV10": 3.47, "HSE06-D3(BJ)": 4.55}}, {"state": "the surface after the step", "is": "a minimum", "lengths_Å": {"Ti73–Ge49": 2.72}, "bonded_neighbours_Å": {"Ge49": "Ge42 2.47, Ge43 2.47, Ge40 2.47, Ti73 2.72", "Ti73": "N102 1.88, N84 1.88, N93 1.88, Ge49 2.72"}, "loewdin_charges_e": {"Ge49": -0.26, "Ti73": 1.14, "mean of all atoms": 0.03}, "gap_eV": {"r²SCAN+rVV10": 1.44, "HSE06-D3(BJ)": 1.79}, "band_edges_from_the_vacuum_eV": {"r²SCAN+rVV10": {"highest_filled": -3.61, "lowest_empty": -2.18}, "HSE06-D3(BJ)": {"highest_filled": -3.82, "lowest_empty": -2.02}}, "dipole_e_Å": 0.75}, {"state": "the leaving gas", "is": "a molecule of C₂H₇N", "lengths_Å": {"H67–N75": 1.01}, "bonded_neighbours_Å": {"H67": "N75 1.01", "N75": "H67 1.01, C74 1.45, C76 1.45"}, "loewdin_charges_e": {"H67": 0.31, "N75": -0.41, "mean of all atoms": 0.04}, "homo_lumo_gap_eV": {"r²SCAN+rVV10": 5.15, "HSE06-D3(BJ)": 5.61}}]}, "structures": {"about": "Positions in Å of the reacting groups and the atoms that hold them, with the vacuum along +z. The slab is periodic in its plane, so two bonded atoms may be printed a cell apart. The minima and saddles are r²SCAN+rVV10's.", "the surface before the step": "Ge40 -5.99 8.08 14.05; Ge42 -3.99 4.61 14.05; Ge43 -1.99 8.08 14.05; Ge49 -3.99 6.92 14.84; H67 -3.99 6.92 16.38", "the surface after the step": "Ge40 -5.93 8.05 14.13; Ge42 -4.01 4.68 14.13; Ge43 -2.05 8.03 14.13; Ge49 -3.99 6.92 15.18; Ti73 -3.99 6.92 17.90; C83 -3.23 9.62 19.22; N84 -2.98 8.39 18.50; C85 -1.58 8.18 18.22; H86 -2.91 10.49 18.64; H87 -4.29 9.73 19.45; H88 -2.67 9.63 20.16; H89 -1.43 7.25 17.66; H90 -0.99 8.11 19.15; H91 -1.16 8.99 17.61; C92 -6.70 6.24 19.23; N93 -5.77 7.06 18.50; C94 -6.29 8.39 18.22; H95 -6.27 5.26 19.45; H96 -7.62 6.08 18.65; H97 -6.99 6.72 20.17; H98 -5.56 8.98 17.66; H99 -7.20 8.34 17.61; H100 -6.52 8.93 19.15; C101 -2.04 4.91 19.22; N102 -3.22 5.31 18.50; C103 -4.11 4.20 18.22; H104 -1.42 5.78 19.46; H105 -2.32 4.43 20.17; H106 -1.45 4.20 18.65; H107 -4.99 4.54 17.65; H108 -3.62 3.44 17.61; H109 -4.47 3.73 19.15"}, "run_times": ["search for the step's paths with the learned potential PET-MAD and D3(BJ), 2 runs (109 atoms): 4,187 to 8,057 s each on 16 vCPUs (Intel Xeon).", "first guesses at the step's saddles with the learned potential PET-MAD and D3(BJ), 2 runs (109 atoms): 401 to 441 s each on 16 vCPUs (AMD EPYC, Intel Xeon).", "searches for saddles and their ends with a learned potential, and not DFT, 5 runs (109 atoms): 12 to 250 s each on one shared H100.", "turning groups about their bonds, with no energies: 3 s on 4 vCPUs (AMD EPYC).", "relaxations with a learned potential, and not DFT, 3 runs (99 to 109 atoms): 22 to 40 s each on one shared H100.", "checks of the proposed structures with the learned potential PET-MAD and D3(BJ), 3 runs (109 atoms): 33 to 184 s each on 8 vCPUs (AMD EPYC, Intel Xeon).", "r²SCAN+rVV10 relaxation in our DFT code, with the learned potential PET-MAD choosing the steps, 14 runs (72 to 109 atoms): 35 to 339 s each on 16 vCPUs (AMD EPYC, Intel Xeon).", "r²SCAN+rVV10 single point in our DFT code, with a search for lower electronic states, 14 runs (72 to 109 atoms): 84 to 706 s each on 16 vCPUs (AMD EPYC, AMD EPYC 9755, Intel Xeon).", "r²SCAN+rVV10 relaxation of a molecule in our DFT code, with the learned potential PET-MAD choosing the steps (37 atoms): 38 s on 16 vCPUs (AMD EPYC).", "r²SCAN+rVV10 single point of a molecule in our DFT code, with a search for lower electronic states (37 atoms): 40 s on 16 vCPUs (AMD EPYC).", "r²SCAN+rVV10 search for saddles and their ends in our DFT code, with the learned potential PET-MAD choosing the steps (109 atoms): 4,131 s on 16 vCPUs (Intel Xeon).", "search for the lowest product with the learned potential PET-MAD and D3(BJ) (109 atoms): 561 s on 16 vCPUs (AMD EPYC).", "r²SCAN+rVV10 relaxation of a molecule in our DFT code, with the learned potential PET-MAD choosing the steps, 2 runs (10 atoms): 21 to 23 s each on 8 vCPUs (AMD EPYC).", "r²SCAN+rVV10 single point of a molecule in our DFT code, with a search for lower electronic states, 2 runs (10 atoms): 21 to 24 s each on 8 vCPUs (AMD EPYC).", "rev-vdW-DF2 single point of a molecule in our DFT code, with a search for lower electronic states (37 atoms): 34 s on 16 vCPUs (AMD EPYC).", "RPBE single point of a molecule in our DFT code, with a search for lower electronic states (37 atoms): 15 s on 16 vCPUs (AMD EPYC).", "HSE06-D3(BJ) single point of a molecule in our DFT code, with a search for lower electronic states (37 atoms): 10 s on one H200.", "ωB97M-V single point of a molecule in our DFT code, with a search for lower electronic states (37 atoms): 20 s on one H200.", "rev-vdW-DF2 single point of a molecule in our DFT code, with a search for lower electronic states (10 atoms): 17 s on 8 vCPUs (AMD EPYC).", "RPBE single point of a molecule in our DFT code, with a search for lower electronic states (10 atoms): 8 s on 8 vCPUs (AMD EPYC).", "HSE06-D3(BJ) single point of a molecule in our DFT code, with a search for lower electronic states (10 atoms): 21 s on 8 vCPUs (AMD EPYC).", "ωB97M-V single point of a molecule in our DFT code, with a search for lower electronic states (10 atoms): 118 s on 8 vCPUs (Intel Xeon).", "rev-vdW-DF2 single point in our DFT code, with a search for lower electronic states, 5 runs (72 to 109 atoms): 56 to 202 s each on 16 vCPUs (AMD EPYC, Intel Xeon, Intel Xeon 6975P-C).", "RPBE single point in our DFT code, with a search for lower electronic states, 5 runs (72 to 109 atoms): 53 to 162 s each on 16 vCPUs (AMD EPYC, AMD EPYC 9755, Intel Xeon).", "HSE06-D3(BJ) single point in our DFT code, with a search for lower electronic states, 2 runs (72 atoms): 20 to 22 s each on one H200.", "ωB97M-V single point in our DFT code, with a search for lower electronic states, 2 runs (72 atoms): 49 to 56 s each on one H200.", "HSE06-D3(BJ) single point in our DFT code, with a search for lower electronic states (99 atoms): 764 s on 16 vCPUs (AMD EPYC).", "a run of our DFT code that needed more memory (99 atoms): 1,167 s on 16 vCPUs (AMD EPYC).", "ωB97M-V single point in our DFT code, with a search for lower electronic states, 3 runs (99 to 109 atoms): 76 to 80 s each on one H100.", "r²SCAN+rVV10 force constants by finite differences in our DFT code, 6 runs (37 to 109 atoms): 253 to 3,734 s each on 16 vCPUs (AMD EPYC, AMD EPYC 9755, Intel Xeon).", "r²SCAN+rVV10 force constants by finite differences in our DFT code (10 atoms): 163 s on 8 vCPUs (AMD EPYC).", "HSE06-D3(BJ) single point in our DFT code, with a search for lower electronic states, 2 runs (99 to 109 atoms): 27 to 30 s each on one H100."]}